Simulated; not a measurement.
{"formula": "CuCoZrS4", "space_group": "Imma", "property": "refractive index and optical absorption", "method": {"name": "r²SCAN by independent particles, moved to HSE06's gap, without excitons, local fields, phonons or spin–orbit coupling", "program": "dft", "known_error": "In our tests on 54 crystals with direct gaps over 1.2 eV, it missed the refractive index measured below the gap by 3% on average, while Abbe numbers were about a quarter too high, and absorption near the edge was often only half the measured."}, "notes": ["The onsets share the error of HSE06's gap. In our tests on eight compounds of Cr, Fe, Co or Ni without moments, HSE06's gap was always wider than the measured one, by 0.5 to 2.3 eV, about as much as it lay above plain r²SCAN's.", "The remaining notes are on the crystal's structure and ground state.", "r²SCAN puts Cu's and Ag's filled d levels too high, so such a compound's gap is typically 0.6 to 1.1 eV too narrow, and can close."], "caution": "Some of these results are doubtful; see the notes after them.", "structure": {"cell": {"a": 7.125, "b": 7.084, "c": 9.916}, "sites": [["Cu", "4e", 0, 0.25, 0.6193], ["Co", "4a", 0, 0, 0], ["Zr", "4c", 0.25, 0.25, 0.25], ["S", "8h", 0, -0.0029, 0.2359], ["S", "8i", 0.2181, 0.25, 0.9937]], "relaxed_in": "r²SCAN", "starting_structure": "a guess, made by putting other elements into a structure that a learned potential had relaxed, and scaling its cell"}, "values": {"refractive_index_at_long_wavelengths": 3.69, "electronic_permittivity": 13.6, "refractive_index_at_589_nm": 3.74, "refractive_index_at_589_nm_by_polarisation": {"along a": 3.71, "along b": 3.58, "along c": 3.98}, "birefringence_at_long_wavelengths": 0.263, "birefringence_at_589_nm": 0.403, "abbe_number": null, "onset_of_direct_absorption_at_1_per_μm_eV": 0.91, "onset_above_band_gap_eV": 0.05, "onset_of_direct_absorption_at_10_per_μm_eV": 1.26, "direct_absorption_at_589_nm_per_μm": 36, "efficiency_of_an_ideal_solar_cell_0.5_μm_thick_by_direct_absorption_percent": 27.0}, "ground_state": {"method": "r²SCAN", "program": "dft", "energy_above_hull_meV_per_atom": 71, "magnetic_order": "none"}, "notes_on_the_results": {"notes": ["Every transition is moved up by 0.42 eV, which makes the least direct gap 0.86 eV, as in HSE06. That is also its band gap.", "The transition across r²SCAN's least direct gap, at Γ, is weak: its Kane energy 2|p|²/m is 0.49 eV, as a mean over polarisations (0.82 along a, 0.00 along b and 0.66 along c). That is summed over the 2 transitions within about 0.03 eV of the lowest. The first transition at that point whose mean Kane energy is 1 eV or more lies 2.15 eV higher.", "The polarisations' onsets lie close together: their spread, from where one reaches 1 per μm to where all do, is 0.04 eV.", "Up to 8 eV, the mean ε₂, smoothed, has peaks of 11 at 1.5 eV, 12 at 3.0 eV and 8.4 at 5.2 eV.", "Light of 589 nm lies above the direct gap, so the index there is the real part of a complex one, which we haven't tested and which can change fast with the wavelength. The mean index doesn't rise from 656 nm to 486, where it is 3.57 and 3.30, so it has no Abbe number.", "Sunlight (AM1.5G) offers 52.1 mA/cm² above the band gap of 0.86 eV, of which a film 500 nm thick on a mirror, with no reflection at its front, absorbs 51.1. With only the radiative loss of a perfect absorber with that gap, a film's efficiency would be 27.0%.", "If this gap lies between the filled and the empty d levels of Co, HSE06 may overstate it, since in pyrite it sets such levels over 1 eV farther apart than GW does (Zhang and Jiang, 2021, Front. Chem. 9, 747972). The onsets would then be too high, and the index too low."]}, "run_times": {"this_property": ["HSE06 single point with band energies (14 atoms, 4×4×4 k-mesh, bands at 3 k-points): 37 s on 16 vCPUs (AMD EPYC).", "HSE06 single point (14 atoms, 4×4×4 k-mesh): 67 s on 16 vCPUs (AMD EPYC).", "r²SCAN single point with independent-particle optics, 2 runs (14 atoms, 5×5×5 k-mesh): 33 s (1 k-point for the optics, 38 empty bands) and 11 min (70 empty bands) on 4 vCPUs (AMD EPYC).", "Together these used 74 vCPU-minutes."]}}